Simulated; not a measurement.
{"film": "Cu", "face": "Cu(111)", "precursor": "Cu(acac)2", "co_reactants": ["CH3CH(CH3)OH"], "abbreviations": {"Hacac": "acetylacetone (enol), C5H8O2", "acac": "acetylacetonate, C5H7O2"}, "about": "A calculated cycle of thermal atomic layer deposition (ALD), in growth on one face of the film itself, so it says nothing of nucleation on another material. Its values are calculated, and use a measurement only where they say so. The precursor and the process may never have been tried, and volatility wasn't calculated. * marks an adsorbed species, (g) a gas and (s) a solid. Formulas show which atoms are joined, and no multiple bonds.", "caveat": "In rev-vdW-DF2's tests of this slab with Cl, CO and an adatom, a finer k-mesh than the energies' moved an energy of adsorption by up to 0.02 eV (1.4%), a wider cell (where the site was the same) by 0.03 eV (2.2%), and more held layers by 0.04 eV (3.0%), where the percentages are of those energies' mean size.", "series": ["Thermal ALD on Cu(111) with CH3CH(CH3)OH, in which the metal's precursor changes", "Thermal ALD on Cu(111) from Cu(acac)2, in which the co-reactant changes", "Thermal ALD from Cu(acac)2 and CH3CH(CH3)OH, in which the film or its face changes"], "conditions": "Cu(acac)2 at 10 Pa for 2 s, then CH3CH(CH3)OH at 100 Pa for 10 s, each followed by 5 s in vacuum.", "method": {"slab": "The slab was cut from the crystal at rev-vdW-DF2's lattice (a = 3.608 Å), and is 6.2 Å thick, with its lowest 50% of atoms held.", "dft": "Plane-wave PAW DFT in our DFT code. Each adsorbed fragment and each step was calculated alone on a slab about 11 to 14 Å wide. Learned potentials proposed poses and paths, and rev-vdW-DF2 gave the structures and the adsorbates' harmonic vibrations. r²SCAN+rVV10, optB88-vdW and RPBE are single points on those. optB88-vdW is close kin to rev-vdW-DF2, so their agreement shows little. RPBE has no dispersion, and can leave a molecule unbound on those structures, which acts as a false barrier to its landing, so its kinetics means little for bulky precursors.", "network": "The steps were listed by rule: the loss of each ligand, the scissions of small fragments, chosen transfers of H and of ligands, and the ways to volatile products. A step outside that list may be faster. A metal complex or silane that any of our cycles doses is taken only in the pose in which it lands, even where a step makes it on the face. Some have a form that is lower by 0.2 to about 2 eV, so such a step can be far too slow. A larger ligand breaks down only by the one or two routes that a rough search with the learned potential PET-MAD found easiest, and takes H in one order. That choice matters: for one Ru precursor, adding other cycles' carbon fragments cut the growth 7 to 600 times, and the precursor's own deposition thousands of times.", "rates": "Harmonic transition-state theory, on the adsorbates' own modes less a saddle's lowest, with those under 50 cm⁻¹ raised to that, and ideal gases with their full entropy. There's no tunnelling, and equivalent paths count once. Diffusion and a molecule's landing in its adsorbed state are assumed to have no barrier. An atom joins or leaves a solid, with no barrier, as a bare adatom. On a flat face a lone one usually lies well above the solid, so the last ligand may leave more easily at a real step or island. A metal atom can also do so with one of the face's O, as at a kink, and in a further run with one halogen. Either can give etching, which may or may not be real. Where DFT's layers of a compound film's own elements, or of Al or Zn, gather into islands, atoms also pass straight between those and the solids, which can speed etching as well as growth, though a step's values are a lone adatom's. Other atoms first have to leave theirs.", "simulation": "Our own mean-field rate equations, with 15 sites a nm² and nothing fitted to measurements, ran from the clean face for up to 100 cycles. Residues can go on building up for thousands, so even a growth that isn't marked as still changing may later fall, or stop. By-products never return, one with a metal, Si or B but no C or H leaves no faster than its vapour pressure in that functional allows (where it isn't also a reactant, and the calculated solids and 100 Pa of O2 can make it up; RPBE's is often many powers of ten above the others', and can give false etching), and the face keeps its structure. In a cycle, residues stay on top and block the face, and a solid that their chemical potentials favour is only noted. The precursor was also run by itself, on the steps that all its cycles on this face share, and once more with its metal's carbides, nitrides, oxides and phosphides free to grow and one atomic layer of the film within reach. Any carbon of its own can also become graphite, with no barrier, in a third such run, and in no other. In those three its own O, and its N except on a nitride, are crowded as its other fragments are. No other solid has a surface of its own, so the model can miss the growth of an oxide that ends a real window. The cycles ended sooner only where they repeated exactly, or were very slow to integrate. Any others are marked as still changing if their deposit varied by over 5% plus 0.005 atoms a nm² in the last 30, unless they swing. A swing's mean can depend on the time steps. Bare foreign adatoms that are under 1e-20 a site name no solid, unless the face also holds islands of them, or bare carbon chains.", "crowding": "A fragment's binding weakens as in DFT's layers of it, or of one with the same two or more atoms other than H, and steeply beyond the densest, which a small cell can make too sharp for a large ligand. Any other, and NH3, is raised by the layer's spreading pressure times its van der Waals footprint, and if it's volatile by at most its binding. Any attraction in DFT's layers is left out, unless single atoms gather into islands. A gas with a calculated vapour pressure counts as volatile above 1e-4 Pa, a sharp switch that can itself start or stop the growth. Only this cycle's own layers lend their curves, so another cycle on this face may crowd the same fragment differently. A molecule that may lie on top of the layer takes almost no room, so one that evaporates slowly can pile up past a layer. A metal complex's saddle is raised as its reactants are, and any other by the mean of its two sides. There are no hydrogen bonds between unlike species, so NH3 and H2O are hindered too much. In 5678 of our rev-vdW-DF2 calculations of a fragment or a saddle in a layer of another, made after this rule was chosen, the mean rise was 0.52 eV, and 0.80 eV by this rule, whose mean error was 0.50 eV (77% of the rises' mean size). 40% of those layers were of O, CO, Cl or F, and 75% on pure metals. A full layer can jam, since a step's products need their whole size in it, which can give a false lack of growth. Growth can be very sensitive to those sizes: making one residue 7% smaller cut one cycle's a hundredfold, and giving fragments that differ only in H their own sizes, in place of one, moved some onsets by over 200 K, in several functionals alike. The model also assumes that H crowds only H, that bare metal atoms crowd only each other, that a co-reactant's own O, N, halogen, Si, B, Al or Zn species crowd only each other (but for O beside a halide or oxide precursor), and that all the rest crowd each other. In DFT's layers those groups do crowd each other. The assumption stands in for a real layer's defects and for reactions on top of it, so the groups' amounts can add up to more than a real face holds. One further run has a single group. Where a layer was calculated in two cells, and its lone fragment binds more strongly in the wider one than in the narrower, that gain is left out, as is any smaller repulsion."}, "checks_against_measurements": ["This model missed our pass mark against published processes (70% of each outcome right, and temperatures within 50 K, better than guessing their median and 75% in order). So did an earlier version, whose cases guided its changes. It ran at its own doses, on flat faces, and is fitted to no case, but wasn't built blind to any. Growth counted, self-limited or not, at any temperature that the paper tried, unless one foreign solid stayed favoured. The figures are rev-vdW-DF2's. Its new cases are too few for a pass. Of 6 processes that grew the metal, it grew it in 3, but all of those are just old cases with one more dose. In 6 that grew an oxide or a nitride, it grew no metal, but nothing else either. For 7 precursors, its temperatures of decomposition were a mean 219 K from the published ones (42% of the absolute temperature; +162 K with its sign), or 120 K (23%; +40 K) if their carbon can become graphite, against 85 K for guessing their median. Many of the published ones are only upper bounds, and one is disputed. On the old cases, which are no test of the changes, it grew the metal in 19 of the 24 that did (RPBE in 4, and rev-vdW-DF2 in 2 if every adsorbate crowds every other), and wrongly in 3 of the 11 that didn't. It was off by 78 K (16%; +58 K) in 18 lowest reported temperatures of growth, against 47 K for guessing, and by 267 K (50%; +255 K) in 8 of decomposition, or 126 K (24%; +37 K) with graphite, against 86 K. Temperatures outside 50 to 650 °C count as those ends, and without graphite 9 of the 15 precursors didn't decompose below 650 °C. Most of the processes that grew the metal burn the ligands of Ru, Rh or Ir, and none confirms the model's growth from a chloride, or of a silicide or an aluminide.", "The model also missed our pass mark on published processes for Co, Cu, Ni, Pt, W and four nitrides, with no silicide or aluminide among them. They were listed beforehand, but the model was then changed after runs on closely related cycles, and a few weren't calculated. In rev-vdW-DF2 it grew the metal in 13 of 15 that did (7 if every adsorbate crowds every other, and 4 in RPBE), though two of those were only a Cu precursor's own decomposition. The count stayed at 13 until more of nitrogen's steps were added, which made it 14, but that came after these results had been seen, so the gain is no test. It grew the metal in just 2 of 12 more that had been set aside as poorer tests. It grew a conducting nitride in 2 of 10 that did, and only from 450 °C. Of 28 that gave an oxide, another nitride or nothing, it wrongly grew the conductor in 11 (4 with that crowding), and nothing in 14. With O₂ or O₃ as the only co-reactant, all 12 processes of Co, Cu, Ni and W really gave oxides, but it gave the metal in 7. It was off by a mean 122 K (23% of the absolute temperature; +89 K with its sign) in 11 lowest reported temperatures of growth, most of all on the nitrides, against 79 K for guessing their median. In 11 temperatures of decomposition, many only bounds and none on Cu or Ni, it was off by 264 K (51%; +264 K), or 135 K (26%; +84 K) with graphite, against 66 K. Those figures count as 650 °C the 2 that didn't grow below that, and the 7 that didn't decompose (1 with graphite).", "Against the tabulated enthalpies of 26 whole reactions of 12 precursors (halides, carbonyls and RuO₄), for each molecule of precursor, the mean absolute error was 1.57 eV (47% of the mean size) in rev-vdW-DF2, 1.59 (47%) in r²SCAN+rVV10, 1.94 (57%) in optB88-vdW and 1.76 (52%) in RPBE. Every one was too far uphill in every method, so the methods' spread doesn't show this error. VASP repeated three of them in all but RPBE, and was a further 0.05 to 0.36 eV uphill (2% to 13% of the error). In rev-vdW-DF2, 93 differences between them of over 0.3 eV (5.1 on average) were 15% off, and 95% had the right sign. So rev-vdW-DF2 missed our pass mark (0.5 eV and 15%). For 3 that burn two precursors' ligands, the mean absolute error was 5.53 eV (8.9% of the mean size) in rev-vdW-DF2, 4.46 (7.1%) in r²SCAN+rVV10, 5.67 (9.1%) in optB88-vdW and 4.88 (7.8%) in RPBE. So rev-vdW-DF2 missed our pass mark (the same).", "Against 15 barriers of small molecules on Ru, Rh, Ir and NiAl, derived from measurements (three are those of functionals that match molecular beams, one of them RPBE), the mean absolute error was 0.41 eV (46% of the mean size) in rev-vdW-DF2, 0.50 (55%) in r²SCAN+rVV10, 0.35 (39%) in optB88-vdW and 0.16 (18%) in RPBE. On average rev-vdW-DF2 put the 7 from the gas 0.56 eV (77%) too low, the 5 splittings on the surface 0.29 eV (31%) too low and the 3 recombinations 0.28 eV (22%) too high. In rev-vdW-DF2, 29 differences between them of over 0.2 eV (0.87 on average) were 58% off, and 86% had the right sign. So rev-vdW-DF2 missed our pass mark (0.2 eV and 25%, with differences under 50% off and 85% right in sign). RPBE met it. Trends between faces are barely tested. No measured case had a halogen, a precursor or a large ligand, or was on Mo or a silicide.", "Against 9 binding energies of H, O and small molecules on Ru, Rh and Ir, derived from measurements, the mean absolute error was 0.33 eV (29% of the mean size) in rev-vdW-DF2, 0.49 (43%) in r²SCAN+rVV10, 0.33 (29%) in optB88-vdW and 0.29 (25%) in RPBE. In rev-vdW-DF2, all of them were too strong. RPBE's error is mostly that of NH₃ and two alkanes, which it binds too weakly or not at all. In rev-vdW-DF2, 7 differences between them of over 0.2 eV (0.61 on average) were 25% off, and 100% had the right sign. So rev-vdW-DF2 missed our pass mark (0.2 eV and 25%, with differences under 50% off and 85% right in sign). Trends between faces are barely tested. No measured case had a halogen, a precursor or a large ligand, or was on Mo or a compound."], "this_network": {"fragments": 59, "steps": {"with a saddle": 87, "with an estimated top": 1}, "layers": 11}, "how_steps_are_given": "Each functional's list is the reaction energy and the barrier (electronic, in eV), and log10 of the rate constant per second at 200, 300 and 400 °C. All are for the bare face, and count from reactants that lie apart, so crowding changes them. A rate is the constant times each reactant's coverage, and a landing's is for one site at its dose's pressure. The bonds and the prefactor are rev-vdW-DF2's, and the prefactor goes with the electronic barrier at 300 °C. The lists of fastest steps rank only scissions, chosen transfers and desorption, and not additions or most other reverse steps, which may be faster.", "cycle": {"simulation": "rev-vdW-DF2's at 600 °C", "outcome": "self-limited growth", "its last cycle's balance for each Cu atom, to two figures, without traces but with side reactions, which an endless supply of gas can make huge": "Cu(acac)2(g) + CH3CH(CH3)OH(g) → Cu(s) + 0.091 Hacac(g) + 1.4 CH3C(CH3)O(g) + CH3CCH(g) + 1.9 CH2CO(g) + 0.095 HCHO(g) + 0.54 C2H2(g) + 0.21 CO(g) + 0.58 H2(g) + 1.1 H2O(g)", "route": "One closed route along that cycle's net flows, for one unit of Cu. Others run beside it, so its net reaction needn't be the balance.", "net": {"reaction": "Cu(acac)2(g) + 2/3 CH3CH(CH3)OH(g) → Cu(s) + 2 CH3C(CH3)O(g) + 2 CH2CO(g) + C2H2(g) + 2/3 H2O(g)", "electronic energy, and free energy at 200, 300 and 400 °C with each gas at 1 bar, in eV": {"rev-vdW-DF2": [4.68, 0.94, 0.25, -0.43], "r²SCAN+rVV10": [5.29, 1.56, 0.87, 0.18], "optB88-vdW": [4.68, 0.94, 0.26, -0.43], "RPBE": [3.66, -0.08, -0.77, -1.45]}, "agreement": "The functionals disagree on the sign at 300 °C, where they differ by up to 1.64 eV, or 305% of its mean size.", "by_other_methods": {"about": "Enthalpy at 298 K, partly from measurement. The gases and the solid's free atoms are in each method, in Gaussians, with rev-vdW-DF2's vibrations. The atoms condense by their elements' measured enthalpies of sublimation (CRC Handbook, 2000), and a compound forms from its elements in rev-vdW-DF2. It has no spin–orbit coupling, whose lowering of a heavy atom would put deposition further downhill. No rate or simulation uses it. Against the tabulated enthalpies of 12 reductions of gaseous halides and oxides by H₂, the mean absolute error was 0.46 eV (20% of the mean size) in ωB97M-V, 0.55 (23%) in ωB97M(2) and 0.35 (15%) in CCSD(T). So ωB97M-V missed our pass mark (0.5 eV and 15%). On the 26 reactions by which the slabs' methods were checked, the mean absolute error was 0.72 eV (21% of the mean size) in ωB97M-V, 0.85 (25%) in ωB97M(2) and 0.32 (9.4%) in CCSD(T). On the 3 that burn ligands, the mean absolute error was 1.68 eV (2.7% of the mean size) in ωB97M-V, 1.68 (2.7%) in ωB97M(2) and 0.32 (2.1%) in CCSD(T) (on the 1 that gave a value). No scored case had Rh or Ir.", "enthalpy_at_25_°C_eV": {"ωB97M-V": 4.28, "ωB97M(2)": 4.18}}}, "doses": [{"dose": "Cu(acac)2", "sum": "Cu(acac)2(g) → Cu(s) + 4/3 CH3C(CH3)O(g) + 2 CH2CO(g) + 1/3 C2H2(g) + 2/3 H2O(g) + 2/3 C2*", "steps": [{"step": "Cu(acac)2(g) → Cu(acac)2*", "rev-vdW-DF2": [-1.55, 0.0, 3.7, 3.7, 3.6], "r²SCAN+rVV10": [-2.0, 0.0, 3.7, 3.7, 3.6], "optB88-vdW": [-1.8, 0.0, 3.7, 3.7, 3.6], "RPBE": [0.94, 0.94, -11.4, -9.6, -8.2]}, {"step": "Cu(acac)2* → Cu(acac)* + acac*", "rev-vdW-DF2": [-0.04, 0.1, 11.4, 11.6, 11.7], "r²SCAN+rVV10": [-0.05, 0.1, 11.4, 11.6, 11.8], "optB88-vdW": [0.02, 0.11, 11.3, 11.5, 11.7], "RPBE": [-0.54, 0.0, 13.0, 13.1, 13.1], "bonds_at_the_saddle": "Cu–O 2.41 Å", "log10_prefactor": 12.5}, {"step": "Cu(acac)* → Cu* + acac*", "rev-vdW-DF2": [0.57, 0.67, 5.7, 7.0, 7.8], "r²SCAN+rVV10": [0.52, 0.65, 5.9, 7.1, 7.9], "optB88-vdW": [0.53, 0.62, 6.3, 7.4, 8.2], "RPBE": [0.96, 1.08, 1.3, 3.3, 4.7], "bonds_at_the_saddle": "Cu–O 2.54 Å", "log10_prefactor": 12.8}, {"step": "acac* → CH3C(O)CHC(CH2)O* + H*", "times": "2", "rev-vdW-DF2": [0.44, 1.16, 1.4, 3.2, 4.5], "r²SCAN+rVV10": [0.18, 1.05, 2.5, 4.1, 5.3], "optB88-vdW": [0.57, 1.29, -0.1, 2.0, 3.5], "RPBE": [0.95, 1.57, -3.0, -0.4, 1.4], "bonds_at_the_saddle": "C–H 1.68 Å", "log10_prefactor": 13.4}, {"step": "CH3C(O)CHC(CH2)O* → CH3C(CH)O* + CH2CO*", "times": "2", "rev-vdW-DF2": [1.32, 1.32, 0.9, 3.3, 5.0], "r²SCAN+rVV10": [1.51, 1.53, -1.4, 1.4, 3.3], "optB88-vdW": [1.31, 1.31, 1.2, 3.5, 5.2], "RPBE": [0.72, 0.98, 4.5, 6.2, 7.5], "bonds_at_the_saddle": "C–C 2.54 Å", "log10_prefactor": 14.9}, {"step": "CH3C(CH)O* → CH3C(C)O* + H*", "times": "2/3", "rev-vdW-DF2": [0.83, 1.45, -0.7, 1.8, 3.5], "r²SCAN+rVV10": [0.8, 1.48, -1.0, 1.5, 3.3], "optB88-vdW": [0.87, 1.5, -1.2, 1.3, 3.1], "RPBE": [0.86, 1.53, -1.5, 1.1, 2.9], "bonds_at_the_saddle": "C–H 1.86 Å", "log10_prefactor": 14.5}, {"step": "CH3C(C)O* → CH3CC* + O*", "times": "2/3", "rev-vdW-DF2": [0.29, 1.14, 0.8, 2.9, 4.3], "r²SCAN+rVV10": [0.09, 1.06, 1.7, 3.6, 5.0], "optB88-vdW": [0.25, 1.13, 1.0, 3.0, 4.5], "RPBE": [0.43, 1.39, -1.8, 0.7, 2.5], "bonds_at_the_saddle": "C–O 1.89 Å", "log10_prefactor": 12.9}, {"step": "CH3CC* → CH2CC* + H*", "times": "2/3", "rev-vdW-DF2": [0.68, 1.39, -1.0, 1.3, 2.9], "r²SCAN+rVV10": [0.45, 1.26, 0.4, 2.4, 3.9], "optB88-vdW": [0.76, 1.5, -2.1, 0.3, 2.1], "RPBE": [0.97, 1.7, -4.3, -1.4, 0.6], "bonds_at_the_saddle": "C–H 1.72 Å", "log10_prefactor": 13.5}, {"step": "CH2CC* → C2* + CH2*", "times": "2/3", "rev-vdW-DF2": [1.42, 2.03, -8.2, -4.5, -1.9], "r²SCAN+rVV10": [1.23, 1.99, -7.7, -4.1, -1.6], "optB88-vdW": [1.45, 2.05, -8.4, -4.7, -2.1], "RPBE": [1.53, 2.12, -9.1, -5.3, -2.6], "bonds_at_the_saddle": "C–C 2.35 Å", "log10_prefactor": 13.4}, {"step": "CH2CO* → CH2CO(g)", "times": "2", "rev-vdW-DF2": [0.39, 0.39, 12.1, 12.6, 13.0], "r²SCAN+rVV10": [0.55, 0.55, 10.4, 11.2, 11.8], "optB88-vdW": [0.42, 0.42, 11.7, 12.3, 12.7], "RPBE": [-0.16, 0.0, 13.0, 13.1, 13.1], "log10_prefactor": 16.0}, {"step": "CH2* → CH* + H*", "times": "2/3", "rev-vdW-DF2": [0.42, 0.94, 3.5, 5.1, 6.2], "r²SCAN+rVV10": [0.36, 0.93, 3.6, 5.2, 6.3], "optB88-vdW": [0.44, 1.0, 2.9, 4.6, 5.8], "RPBE": [0.44, 1.01, 2.8, 4.5, 5.7], "bonds_at_the_saddle": "C–H 1.83 Å", "log10_prefactor": 13.4}, {"step": "CH3C(CH)O* + H* → CH3C(CH2)O*", "times": "4/3", "rev-vdW-DF2": [-0.39, 0.71, 5.4, 6.7, 7.6], "r²SCAN+rVV10": [-0.33, 0.75, 5.0, 6.3, 7.3], "optB88-vdW": [-0.45, 0.74, 5.1, 6.4, 7.4], "RPBE": [-0.27, 0.87, 3.6, 5.2, 6.4], "bonds_at_the_saddle": "C–H 1.77 Å", "log10_prefactor": 12.9}, {"step": "CH3C(CH2)O* + H* → CH3C(CH3)O*", "times": "4/3", "rev-vdW-DF2": [-0.29, 0.7, 6.8, 8.0, 8.9], "r²SCAN+rVV10": [0.04, 0.93, 4.4, 6.1, 7.3], "optB88-vdW": [-0.36, 0.68, 7.1, 8.3, 9.1], "RPBE": [-0.84, 0.56, 8.3, 9.3, 10.0], "bonds_at_the_saddle": "C–H 1.75 Å", "log10_prefactor": 14.2}, {"step": "CH3C(CH3)O* → CH3C(CH3)O(g)", "times": "4/3", "rev-vdW-DF2": [0.45, 0.45, 12.1, 12.8, 13.1], "r²SCAN+rVV10": [0.64, 0.64, 10.0, 11.0, 11.7], "optB88-vdW": [0.52, 0.52, 11.4, 12.1, 12.7], "RPBE": [-0.22, 0.0, 13.0, 13.1, 13.1], "log10_prefactor": 16.7}, {"step": "2 CH* → C2H2*", "times": "1/3", "rev-vdW-DF2": [-1.83, 0.25, 10.1, 10.6, 11.0], "r²SCAN+rVV10": [-1.86, 0.28, 9.8, 10.4, 10.7], "optB88-vdW": [-1.81, 0.26, 10.0, 10.5, 10.9], "RPBE": [-1.82, 0.3, 9.6, 10.2, 10.6], "bonds_at_the_saddle": "C–C 2.45 Å", "log10_prefactor": 12.9}, {"step": "C2H2* → C2H2(g)", "times": "1/3", "rev-vdW-DF2": [1.47, 1.47, 1.5, 4.2, 6.0], "r²SCAN+rVV10": [1.9, 1.9, -3.1, 0.4, 2.8], "optB88-vdW": [1.34, 1.34, 2.9, 5.3, 7.0], "RPBE": [0.75, 0.75, 9.2, 10.5, 11.4], "log10_prefactor": 17.1}, {"step": "Cu* → Cu(s)", "reaction_energy_eV": {"rev-vdW-DF2": -0.81, "r²SCAN+rVV10": -0.97, "optB88-vdW": -0.76, "RPBE": -0.7}}, {"step": "H* + O* → OH*", "times": "4/3", "rev-vdW-DF2": [-0.57, 1.07, 2.8, 4.7, 6.1], "r²SCAN+rVV10": [-0.5, 1.22, 1.2, 3.4, 5.0], "optB88-vdW": [-0.58, 1.1, 2.5, 4.5, 5.9], "RPBE": [-0.58, 1.05, 3.1, 4.9, 6.3], "bonds_at_the_saddle": "O–H 1.52 Å", "log10_prefactor": 14.1}, {"step": "2 OH* → H2O* + O*", "times": "2/3", "rev-vdW-DF2": [0.55, 0.55, 8.4, 9.3, 9.9], "r²SCAN+rVV10": [0.78, 0.78, 5.9, 7.5, 8.5], "optB88-vdW": [0.56, 0.56, 8.3, 9.3, 9.8], "RPBE": [0.26, 0.34, 10.2, 10.7, 11.0], "bonds_at_the_saddle": "O–H 1.38 Å, H–O 1.11 Å", "log10_prefactor": 14.2}, {"step": "H2O* → H2O(g)", "times": "2/3", "rev-vdW-DF2": [0.31, 0.31, 11.7, 12.1, 12.3], "r²SCAN+rVV10": [0.44, 0.44, 10.2, 10.8, 11.3], "optB88-vdW": [0.32, 0.32, 11.5, 11.9, 12.2], "RPBE": [-0.04, 0.0, 13.0, 13.1, 13.1], "log10_prefactor": 14.8}]}, {"dose": "CH3CH(CH3)OH", "sum": "2/3 CH3CH(CH3)OH(g) + 2/3 C2* → 2/3 CH3C(CH3)O(g) + 2/3 C2H2(g)", "steps": [{"step": "CH3CH(CH3)OH(g) → CH3CH(CH3)OH*", "times": "2/3", "rev-vdW-DF2": [-0.54, 0.0, 5.0, 5.0, 4.9], "r²SCAN+rVV10": [-0.72, 0.0, 5.0, 5.0, 4.9], "optB88-vdW": [-0.62, 0.0, 5.0, 5.0, 4.9], "RPBE": [0.18, 0.18, -0.6, -0.1, 0.3]}, {"step": "CH3CH(CH3)OH* → CH3CH(CH3)O* + H*", "times": "2/3", "rev-vdW-DF2": [-0.13, 1.09, 3.1, 4.8, 6.0], "r²SCAN+rVV10": [-0.41, 1.03, 3.8, 5.4, 6.5], "optB88-vdW": [-0.12, 1.13, 2.7, 4.5, 5.7], "RPBE": [0.24, 1.33, 0.6, 2.7, 4.3], "bonds_at_the_saddle": "O–H 1.40 Å", "log10_prefactor": 14.4}, {"step": "CH3CH(CH3)O* → CH3C(CH3)O* + H*", "times": "2/3", "rev-vdW-DF2": [0.55, 1.13, 3.2, 5.1, 6.3], "r²SCAN+rVV10": [0.63, 1.18, 2.7, 4.6, 6.0], "optB88-vdW": [0.6, 1.18, 2.7, 4.6, 6.0], "RPBE": [0.22, 1.15, 3.0, 4.9, 6.2], "bonds_at_the_saddle": "C–H 1.72 Å", "log10_prefactor": 15.0}, {"step": "CH3C(CH3)O* → CH3C(CH3)O(g)", "times": "2/3", "values": "as above"}, {"step": "C2* + H* → CHC*", "times": "2/3", "rev-vdW-DF2": [-0.56, 0.89, 4.3, 5.9, 7.0], "r²SCAN+rVV10": [-0.42, 0.98, 3.3, 5.0, 6.3], "optB88-vdW": [-0.57, 0.93, 3.8, 5.5, 6.7], "RPBE": [-0.62, 0.89, 4.2, 5.8, 7.0], "bonds_at_the_saddle": "C–H 1.54 Å", "log10_prefactor": 13.7}, {"step": "CHC* + H* → C2H2*", "times": "2/3", "rev-vdW-DF2": [-0.64, 1.05, 2.6, 4.5, 5.8], "r²SCAN+rVV10": [-0.53, 1.17, 1.2, 3.4, 4.9], "optB88-vdW": [-0.65, 1.08, 2.2, 4.1, 5.5], "RPBE": [-0.69, 1.06, 2.5, 4.4, 5.7], "bonds_at_the_saddle": "C–H 1.59 Å", "log10_prefactor": 13.7}, {"step": "C2H2* → C2H2(g)", "times": "2/3", "values": "as above"}]}]}, "competing_reactions": {"fastest_steps_of_each_reactant_and_ligand": {"Cu(acac)2*": [{"step": "Cu(acac)2* → Cu(acac)* + acac*", "values": "as above"}, {"step": "Cu(acac)2* + H* → Cu(acac)* + Hacac*", "note": "Its top is the highest of several saddles.", "rev-vdW-DF2": [-0.14, 0.66, 5.8, 7.0, 7.9], "r²SCAN+rVV10": [0.23, 0.85, 3.8, 5.3, 6.4], "optB88-vdW": [-0.08, 0.69, 5.5, 6.7, 7.6], "RPBE": [-0.96, 0.73, 5.1, 6.4, 7.4], "bonds_at_the_saddle": "Cu–O 2.03 Å, O–H 1.48 Å", "log10_prefactor": 12.8}, {"step": "Cu(acac)2* → Cu(acac)2(g)", "rev-vdW-DF2": [1.55, 1.55, 1.6, 4.4, 6.4], "r²SCAN+rVV10": [2.0, 2.0, -3.2, 0.4, 2.9], "optB88-vdW": [1.8, 1.8, -1.0, 2.2, 4.5], "RPBE": [-0.94, 0.0, 13.0, 13.1, 13.1], "log10_prefactor": 18.0}], "CH3CH(CH3)OH*": [{"step": "CH3CH(CH3)OH* → CH3CH(CH3)OH(g)", "rev-vdW-DF2": [0.54, 0.54, 11.0, 11.8, 12.4], "r²SCAN+rVV10": [0.72, 0.72, 9.0, 10.2, 11.0], "optB88-vdW": [0.62, 0.62, 10.1, 11.1, 11.8], "RPBE": [-0.18, 0.0, 13.0, 13.1, 13.1], "log10_prefactor": 16.6}, {"step": "CH3CH(CH3)OH* → CH3CH(CH3)O* + H*", "values": "as above"}, {"step": "CH3CH(CH3)OH* → CH3C(CH3)OH* + H*", "rev-vdW-DF2": [0.96, 1.33, 0.4, 2.6, 4.1], "r²SCAN+rVV10": [0.82, 1.33, 0.4, 2.6, 4.1], "optB88-vdW": [1.02, 1.39, -0.2, 2.1, 3.7], "RPBE": [1.34, 1.42, -0.5, 1.7, 3.3], "bonds_at_the_saddle": "C–H 2.60 Å", "log10_prefactor": 14.3}], "acac*": [{"step": "acac* → CH3C(O)CHC(CH2)O* + H*", "values": "as above"}, {"step": "acac* → CH3C(CH)O* + CH3CO*", "rev-vdW-DF2": [1.1, 1.28, -0.8, 1.4, 3.1], "r²SCAN+rVV10": [1.03, 1.26, -0.6, 1.6, 3.2], "optB88-vdW": [1.2, 1.38, -1.9, 0.6, 2.3], "RPBE": [1.09, 1.5, -3.2, -0.5, 1.4], "bonds_at_the_saddle": "C–C 2.19 Å", "log10_prefactor": 12.7}]}, "the_precursor_alone": {"about": "One dose and purge of the precursor on the clean face at 400 °C, in rev-vdW-DF2's simulation.", "gases_given_off_less_taken_up_per_nm2": {"CH2CO(g)": 6.4, "Cu(acac)2(g)": -5.8, "Hacac(g)": 5.2, "H2O(g)": 2.4, "CH3CCH(g)": 2.2, "H2(g)": 0.94, "CO(g)": 0.016}, "left_on_each_nm2": {"CH3C(C)O*": 2.9, "CH2CC*": 1.2, "O*": 1.1, "CH3CC*": 0.085, "CH3C(CH)O*": 0.054}, "one_of_its_routes": "Cu(acac)2(g) → Cu(s) + 4/3 Hacac(g) + 2/3 CH3C(C)O* + 2/3 CH2CO(g)", "steps": [{"step": "Cu(acac)2(g) → Cu(acac)2*", "values": "as above"}, {"step": "Cu(acac)2* → Cu(acac)* + acac*", "values": "as above"}, {"step": "Cu(acac)* → Cu* + acac*", "values": "as above"}, {"step": "acac* → CH3C(O)CHC(CH2)O* + H*", "times": "2/3", "values": "as above"}, {"step": "CH3C(O)CHC(CH2)O* → CH3C(CH)O* + CH2CO*", "times": "2/3", "values": "as above"}, {"step": "CH3C(CH)O* → CH3C(C)O* + H*", "times": "2/3", "values": "as above"}, {"step": "acac* + H* → Hacac*", "times": "4/3", "rev-vdW-DF2": [-0.1, 0.94, 4.2, 5.8, 7.0], "r²SCAN+rVV10": [0.28, 1.18, 1.6, 3.7, 5.2], "optB88-vdW": [-0.1, 0.99, 3.6, 5.4, 6.6], "RPBE": [-0.41, 1.01, 3.3, 5.1, 6.4], "bonds_at_the_saddle": "O–H 1.42 Å", "log10_prefactor": 14.1}, {"step": "Hacac* → Hacac(g)", "times": "4/3", "rev-vdW-DF2": [0.58, 0.58, 10.8, 11.7, 12.3], "r²SCAN+rVV10": [0.81, 0.81, 8.3, 9.7, 10.6], "optB88-vdW": [0.73, 0.73, 9.2, 10.4, 11.2], "RPBE": [-0.42, 0.0, 13.0, 13.1, 13.1], "log10_prefactor": 16.8}, {"step": "CH2CO* → CH2CO(g)", "times": "2/3", "values": "as above"}, {"step": "Cu* → Cu(s)", "values": "as above"}]}, "by_thermodynamics": {"about": "Each reactant's most favourable overall reaction by itself or with the film, whatever its rate, among the calculated solids and this network's gases, by rev-vdW-DF2's free energy at 300 °C.", "Cu(acac)2": {"reaction": "Cu(acac)2(g) → Cu(s) + 9/2 C(s) + 2 CO2(g) + 7/2 CH4(g)", "electronic energy, and free energy at 200, 300 and 400 °C with each gas at 1 bar, in eV": {"rev-vdW-DF2": [-3.47, -6.43, -6.98, -7.52], "r²SCAN+rVV10": [-3.21, -6.17, -6.73, -7.27], "optB88-vdW": [-3.44, -6.4, -6.96, -7.5], "RPBE": [-3.61, -6.57, -7.13, -7.67]}, "agreement": "The functionals agree on the sign at 300 °C, where they differ by up to 0.40 eV, or 6% of its mean size."}, "CH3CH(CH3)OH": {"reaction": "CH3CH(CH3)OH(g) → 1/2 C(s) + 1/2 CO2(g) + 2 CH4(g)", "electronic energy, and free energy at 200, 300 and 400 °C with each gas at 1 bar, in eV": {"rev-vdW-DF2": [-0.65, -1.7, -1.89, -2.07], "r²SCAN+rVV10": [-0.63, -1.68, -1.87, -2.05], "optB88-vdW": [-0.7, -1.75, -1.94, -2.12], "RPBE": [-0.94, -1.99, -2.18, -2.36]}, "agreement": "The functionals agree on the sign at 300 °C, where they differ by up to 0.31 eV, or 16% of its mean size."}}, "decomposition_in_the_gas": {"method": "Single points in Gaussian bases in our DFT code, on PBE0-D3(BJ) structures, for the single steps that a search with the learned potential OrbMol-v2 found likeliest. Saddles have transition-state theory's rates, and bonds that break without one a ceiling, from rejoining at every collision. The rates are for 10 Pa of the vapour in 100 Pa of N2, and are forward ones alone, so less is lost where the products rejoin. Surfaces, chains and routes of several steps aren't counted, and can be far faster. Against 5 measured rates of silanes' and aluminium alkyls' eliminations at high pressure, the rates were off by a mean factor of 18.1 in ωB97M-V, 19.8 in PBE0-D3(BJ) and 86.0 in r²SCAN-D4. As free-energy barriers, in ωB97M-V, 8 differences between them of over 0.2 eV (0.68 on average) were 29% off, and 100% had the right sign. So ωB97M-V missed our pass mark (tenfold, with differences under 50% off and 85% right in sign). No transition metal's rate was checked, nor the slowing at low pressure. These rates aren't in the simulation.", "Cu(acac)2": {"fastest_at_400_°C": "Cu(acac)2 → Cu(acac) + acac", "log10 of a ceiling on the calculated channels' forward rate per second at 200, 300 and 400 °C": {"ωB97M-V": [-11.2, -6.0, -2.1], "PBE0-D3(BJ)": [-11.6, -6.8, -3.0], "r²SCAN-D4": [-8.2, -4.2, -1.4], "ωB97M(2)": [-9.2, -4.1, -0.4]}}, "CH3CH(CH3)OH": {"fastest_at_400_°C": "CH3CH(CH3)OH → CH3CHCH2 + H2O", "log10 of the calculated channels' forward rate per second at 200, 300 and 400 °C": {"ωB97M-V": [-16.1, -10.9, -7.3], "PBE0-D3(BJ)": [-15.7, -10.5, -6.9], "r²SCAN-D4": [-14.0, -9.2, -5.6], "ωB97M(2)": [-16.6, -11.3, -7.6], "CCSD(T)": [-16.9, -11.6, -7.8]}}}}, "simulated_growth": {"about": "Simulated every 25 °C. Growth is the metal's atoms a nm² in the last cycle, and counts from 0.15. It's unlimited, as in chemical vapour deposition, if it's over 30 or if a dose of the precursor by itself still deposits over a quarter as much after 200 to 1,900 s of it, on the shared steps, which lack any traps or routes that this cycle's add. That deposit may then still be changing, by tenfold or more. What one reactant deposits otherwise is named at about that share, and etching is a net loss of the metal. Such rates assume an endless supply of gas. Self-limited growth needn't be saturated, since the cycle may clear the residues that stop a reactant by itself. A window is where growth is self-limited, the metal's share of the deposit is within 9 at.% of the film's, the precursor doesn't go on depositing with its residues, and no foreign solid is named. One is named only if it's favoured at the end of every dose (in unlimited growth, of the precursor's), among the elements and the incomplete set of compounds, nearly all binary, that were calculated. The face also has to hold over one atom a nm² of each of its foreign elements, even if only in whole ligands, so a solid may be favoured within a window too. Of several, the one that gains most for each of its atoms is named, though another may be more stable. All four functionals put every checked deposition from a halide, a carbonyl or RuO4 too far uphill, by about half of its enthalpy's mean size, so a lack of growth, or etching, may be false even where they agree.", "doubt": "As the precursor lands, a ligand already lets go of much of its hold on the metal, so its binding includes that, and its first barriers aren't those of the whole molecule. Whether a search finds such a form is partly chance, and can make similar precursors' binding differ by over 2 eV. The precursor's carbon has no sink in the model's main runs, so any that stays shuts the face, and limits the growth by assumption. A lack of deposition by the precursor alone, or a window's upper end, is therefore no sign that it's stable. In the other limit, if its carbon can also become graphite with no barrier, which may be too easy, the precursor alone first goes on depositing at 450 °C in rev-vdW-DF2. Only bare C atoms and chains become graphite, so any other fragments can jam the face, and delay that by over 100 K. Growth counts as self-limited at 650 °C in rev-vdW-DF2, though it's unlimited at a lower temperature. Only thresholds tell the two apart, so it may still rise in step with the dose. ", "rev-vdW-DF2": {"outcomes": {"50 to 100 °C": "no growth of Cu", "125 to 575 °C": "no growth of Cu, with solid C favoured", "600 °C": "self-limited growth", "625 °C": "unlimited growth, with solid C favoured", "650 °C": "self-limited growth, with solid C favoured"}, "°C": [100, 150, 200, 250, 300, 350, 400], "Cu in a cycle": [0.0079, 0, 0, 0.005, 0, 0, 0], "Cu from the precursor alone, with no sink for its carbon": [0, 0.023, 0, 0, 0, 0.013, 0], "Cu from the precursor alone, if its residues can form solids, and its carbon graphite, with no barrier": [0, 0.023, 0, 0, 0, 0.013, 0], "still_changing_in_the_last_cycle": "125 and 450 to 525 °C", "C left in broken ligands by its first dose": [0.7, 4.1, 11, 17, 17, 14, 13], "at_400_°C_where_the_cycles_give_no_growth": {"left_on_each_nm2": {"CH2CC*": 4.3, "O*": 2.2, "C2*": 1.0}, "most_limiting_step": "None was confirmed. Making CH2* + O* → HCHO* ten times faster both ways raises the growth a few cycles later from 0.00078 to 0.0036, the most of 18 tried that pile up no residue, but that gain fades. Over the last 20 of 200 more cycles the mean growth is 0.00044 with that haste, and 0.00036 without. No other step was followed so long."}}, "r²SCAN+rVV10": {"outcomes": {"50 to 125 °C": "no growth of Cu", "150 to 200 °C": "no growth of Cu, with solid C favoured", "225 to 375 °C": "self-limited growth", "400 to 550 °C": "no growth of Cu, with solid C favoured", "575 °C": "self-limited growth", "600 to 625 °C": "no growth of Cu, with solid C favoured", "650 °C": "no growth of Cu, with solid C favoured; the precursor by itself deposits more if its residues can form Cu4O3"}, "°C": [100, 150, 200, 250, 300, 350, 400], "Cu in a cycle": [0, 0, 0, 2.4, 4.3, 5.1, 0], "Cu from the precursor alone, with no sink for its carbon": [0, 0, 0.015, 0, 0, 0, 0.0055], "Cu from the precursor alone, if its residues can form solids, and its carbon graphite, with no barrier": [0, 0, 0.015, 0, 0, 0, 0.0079], "still_changing_in_the_last_cycle": "500 °C", "C left in broken ligands by its first dose": [6.8, 13, 16, 13, 17, 17, 16], "at_200_°C_where_the_cycles_give_no_growth": {"left_on_each_nm2": {"CH3C(CH)O*": 4.6, "O*": 0.73, "CH3CC*": 0.65, "CH2CC*": 0.15}, "most_limiting_step": "CH3C(CH2)O* + H* → CH3C(CH3)O*, in the dose and purge of CH3CH(CH3)OH. Its barrier on the bare face is 0.93 eV. Made ten times faster both ways, it raises the growth a few cycles later from 0.0015 to 0.0071, the most of 11 tried that pile up no residue. Over the last 20 of 200 more cycles the mean growth is 0.0012 with that haste, and 0.00058 without."}}, "optB88-vdW": {"outcomes": {"50 to 125 °C": "no growth of Cu", "150 to 525 °C": "no growth of Cu, with solid C favoured", "550 to 600 °C": "self-limited growth", "625 °C": "self-limited growth, with solid C favoured", "650 °C": "self-limited growth, with solid C favoured; the precursor by itself deposits more if its residues can form Cu2O"}, "°C": [100, 150, 200, 250, 300, 350, 400], "Cu in a cycle": [0, 0, 0.016, 0, 0, 0, 0], "Cu from the precursor alone, with no sink for its carbon": [0, 0.022, 0, 0, 0, 0.019, 0.014], "Cu from the precursor alone, if its residues can form solids, and its carbon graphite, with no barrier": [0, 0.022, 0, 0, 0, 0.022, 0.019], "still_changing_in_the_last_cycle": "450 to 500 °C", "earlier_cycles_that_did_grow_where_the_last_doesn't,_if_ten_or_more": {"150 °C": 14}, "C left in broken ligands by its first dose": [0.034, 0.45, 4.9, 16, 17, 15, 12], "at_400_°C_where_the_cycles_give_no_growth": {"left_on_each_nm2": {"CH2CC*": 4.0, "C2*": 1.4, "O*": 1.3}, "most_limiting_step": "CH2* + O* → HCHO*, in the dose and purge of CH3CH(CH3)OH. Its barrier on the bare face is 0.80 eV. Made ten times faster both ways, it raises the growth a few cycles later from 0.00093 to 0.0047, the most of 13 tried that pile up no residue. Over the last 20 of 200 more cycles the mean growth is 0.0036 with that haste, and 0.00034 without."}}, "RPBE": {"outcomes": {"50 to 650 °C": "no growth of Cu"}, "°C": [100, 150, 200, 250, 300, 350, 400], "Cu in a cycle": [0, 0, 0, 0, 0, 0, 0], "Cu from the precursor alone, with no sink for its carbon": [0, 0, 0, 0, 0, 0, 0], "Cu from the precursor alone, if its residues can form solids, and its carbon graphite, with no barrier": [0, 0, 0, 0, 0, 0, 0], "C left in broken ligands by its first dose": [0, 0, 0, 0, 0, 0, 0], "at_400_°C_where_the_cycles_give_no_growth": {"left_on_each_nm2": {}, "most_limiting_step": "Cu(acac)2* → Cu(acac)* + acac*, in the dose and purge of Cu(acac)2. Its barrier on the bare face is 0.00 eV. Made ten times faster both ways, it raises the growth a few cycles later from 8.5e-08 to 1.4e-07, the most of 26 tried that pile up no residue. Over the last 20 of 200 more cycles the mean growth is 1.4e-07 with that haste, and 8.5e-08 without."}}, "rev-vdW-DF2, if every adsorbate crowds every other": {"50 to 100 °C": "no growth of Cu", "125 to 550 °C": "no growth of Cu, with solid C favoured", "575 to 600 °C": "self-limited growth", "625 to 650 °C": "no growth of Cu, with solid C favoured"}}, "one_simulated_cycle": {"about": "Cycle 3 of rev-vdW-DF2's simulation at 600 °C, on each nm². Only the largest amounts are given.", "doses": [{"dose": "Cu(acac)2", "gases_given_off_less_taken_up": {"CH2CO(g)": 20, "H2O(g)": 12, "Cu(acac)2(g)": -10, "CH3CCH(g)": 10, "CH3C(CH3)O(g)": 4.7, "CO(g)": 2.2, "HCHO(g)": 0.99}, "left_after_its_purge": {"C2*": 4.7}}, {"dose": "CH3CH(CH3)OH", "gases_given_off_less_taken_up": {"CH3CH(CH3)OH(g)": -10, "CH3C(CH3)O(g)": 10, "H2(g)": 5.8, "C2H2(g)": 4.7, "CH3C(CH2)OH(g)": 0.056}, "left_after_its_purge": {}}]}, "simulated_window_up_to_400_°C": {"rev-vdW-DF2": "none", "r²SCAN+rVV10": "225 to 375 °C", "optB88-vdW": "none", "RPBE": "none", "agreement": "The functionals disagree on whether there is one.", "rev-vdW-DF2, if every adsorbate crowds every other": "none", "what the precursor's own deposition leaves of each window if its carbon can also become graphite with no barrier": {"r²SCAN+rVV10": "225 to 375 °C"}, "solids_within_a_cycle": "At 600 °C rev-vdW-DF2 favours solid C after Cu(acac)2, by 1.35 eV an atom. The model keeps such atoms on top, for another dose to remove, so a real film may be less pure, or that solid."}}